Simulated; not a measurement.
{"formula": "VWMo6", "space_group": "Cmmm", "property": "optical response and colour of a metal", "method": {"name": "r²SCAN", "program": "dft", "known_error": "In our tests on 21 metals, its reflectance near 633 nm missed the measured one by 4 percentage points in the median, but by 19 to 28 in copper, TiN and AuAl₂, and in an earlier test by 38 in VN."}, "notes": ["The spectrum is that of independent particles, without local fields or spin–orbit coupling. The free electrons' damping isn't calculated, but taken as 0.1 eV. The transitions between bands are smeared by 0.1 eV, and their lifetimes, which would smooth peaks and dips, are left out.", "A reflectance is a flat surface's at normal incidence, and the colour is that of its mirror reflection in daylight. They and ε are means over polarisations. The film is free-standing and has that mean ε, and the sunlight is AM1.5G. The sphere is far smaller than the wavelength, and a value for a range is a mean over photon energy.", "The lowest plasmon is taken as the first energy at which ε₁ rises through zero with an ε₂ under 2, or under 5 if that zero is sharp. The strongest peak of energy loss can lie far higher. Over 8 eV ε₁ often grazes zero, so the plasmon can be many eV wide, and another zero could have counted. Its energy hasn't been tested against measurement."], "structure": {"cell": {"a": 6.268, "b": 8.863, "c": 4.427}, "sites": [["V", "2a", 0, 0, 0], ["W", "2b", 0.5, 0, 0], ["Mo", "4e", 0.25, 0.25, 0], ["Mo", "4h", 0.2473, 0, 0.5], ["Mo", "4j", 0, 0.2487, 0.5]], "relaxed_in": "r²SCAN", "starting_structure": "a calculated one from the Alexandria database"}, "values": {"unscreened_plasma_energy_of_free_electrons_eV": 7.71, "least_unscreened_plasma_energy_over_polarisations_eV": 7.61, "polarisation_of_plasmon_and_onset": "none, as they are those of the mean ε", "lowest_plasmon_eV": 11.01, "interband_onset_eV": null, "reflectance_percent": {"450 nm": 58, "550 nm": 57, "633 nm": 60, "650 nm": 61}, "permittivity_at_633_nm": {"ε1": -1.3, "ε2": 28}, "interband_ε2": {"0.5 eV": 24, "0.75 eV": 22, "1 eV": 27, "1.25 eV": 31, "1.5 eV": 32, "2 eV": 27, "3 eV": 23, "5 eV": 21}, "plasmonic_quality_−ε1/ε2_at_633_nm": 0.05, "colour_CIELAB": {"L*": 81, "a*": 1, "b*": 0, "C*": 1}, "sunlight_absorbed_by_an_opaque_piece_percent": 35, "daylight_through_a_10_nm_film_percent": 15, "width_of_hyperbolic_range_eV": 0.0, "absorption_of_a_small_sphere_in_water_um2_per_um3": {"400 to 700 nm": 9.6, "700 to 1350 nm": 4.0}, "mean_interband_ε2_from_800_to_2500_nm": 27}, "ground_state": {"method": "r²SCAN", "program": "dft", "energy_above_hull_meV_per_atom": 2, "magnetic_order": "none"}, "notes_on_the_results": {"notes": ["The free electrons' plasma energy is 7.71 eV (7.8 along a, 7.8 along b and 7.6 along c). The mean ε₁ first rises through zero at 2.02 eV, but with an ε₂ of 27 that is too damped to count as a plasmon. The lowest zero that is sharp, or has little loss, is the plasmon at 11.01 eV.", "Up to 8 eV, the mean ε₂ of the transitions between bands has a local peak of 32 at 1.5 eV. It is already over 1 at 0.3 eV, the lowest energy that is looked at, so no onset is given. A clear window, in which it stays under 1 just above the plasmon, is looked for only where the plasmon lies under 5 eV.", "The absorption of a small sphere of it in water has no strong, clear peak between 0.5 and 5 eV, but rises to 21 μm² per μm³ by 5 eV. The sphere's plasmon needs ε₁ near −3.5 and a small ε₂.", "From 3.86 eV to 4.05 eV, ε₁ is negative for one polarisation and positive for another, and that is the widest of several such stretches. But to count as hyperbolic it has to be larger in size than ε₂ in both, and no such range is 0.05 eV wide. Within that stretch it comes nearest at 3.90 eV, where ε is −0.65 + 26i along a, 0.63 + 25i along b and 0.45 + 25i along c."]}, "run_times": {"this_property": ["r²SCAN single point with independent-particle optics (8 atoms, 490 k-points, 245-point k-mesh for the optics, 137 bands, k·p interpolation between the k-points): 2.7 min on 4 vCPUs (AMD EPYC)."]}}